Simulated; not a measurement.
{"material": "amorphous SiO₂/largely crystalline HfO₂ with an oxide layer of 75% Dy and 25% Cs", "family": "dipole layers between amorphous silica and largely crystalline hafnia", "design": {"dopant": "Dy", "codopant": "Cs", "share": 25}, "added_cations_1e14_per_cm2": {"Cs": 1.81, "Dy": 5.44}, "method": "Learned potentials made this structure. NEP89 quenched the two films, and PET-MAD relaxed them, and then, with every mass set to 25 u, melted the middle of the stack at 5000 K, held it at 3200 K for 4.5 ps, cooled it to 1400 K in 9 ps and then to 100 K, and relaxed it. r²SCAN in our DFT code at 500 eV (PAW, Γ point, dipole correction) then relaxed it for up to 12 steps, towards 0.12 eV/Å. Atoms tagged 0 stayed where the potentials put them, and those tagged 2 moved as one body. The undoped stacks' and crystalline oxides' values were calculated beforehand in our DFT code, with the same PAW files. A threshold shift is the vacuum step of a blank, which is the same stack with a layer of HfO₂, less this stack's. The learned potential is poor for open 4f shells, so it melted Y in place of Dy, and only the DFT relaxation tells the two apart. There Dy is trivalent, with its 4f electrons held in the core, so their levels are left out of the gap.", "check_against_measurements": "This method missed its check: for six elements, differences between mean shifts were 0.32 V off, where 0.25 was allowed and predicting no change gives 0.44. That supports a large change's direction, and not its size. The other quantities are unchecked. No measured shift was compared for Cs. Measured with Dy alone, in other stacks: about −0.25 V from a 1 nm cap, of which an unknown share reached the interface (Van Elshocht et al., Journal of Vacuum Science and Technology B 27, 209, 2009).", "limits": "There is no silicon channel, gate metal or fixed charge, and the layer was put at the interface by hand. The potentials have no explicit long-range electrostatics. PET-MAD's energies favour large dipoles more than r²SCAN's do, so it probably exaggerates differences between layers. The slab's free faces can set its gap. The melt's height is fixed by an assumed volume for each oxide, which the added thickness mostly repeats.", "note": "This is one small glass. Its step scatters from glass to glass by 0.6 to 1.2 V, depending on the layer, so only the mean of many is a prediction. A state's shares are as our DFT code divides it among the atoms, and another division would give other shares.", "caution": "Some of these results are doubtful; see the notes after them.", "zero_of_the_shifts": "The blank only adds HfO₂ to HfO₂, which should shift nothing, yet its vacuum step lies 0.26 ± 0.05 V from that of the stack with no layer, for an unknown cause. So the zero of these shifts is unsure by about that much, and those from the blank were mostly more negative than the measured ones.", "threshold_shift_of_all_cells_V": {"mean": -0.76, "standard_error": 0.079, "cells": 125, "mean_from_the_stack_with_no_layer": -0.489}, "r2SCAN": {"vacuum_step_hafnia_less_silica_eV": -0.15, "slab_gap_eV": 4.085, "highest_filled_state_shares": {"O": 0.96, "Si": 0.0, "Hf": 0.03, "Dy": 0.01, "Cs": 0.0}, "lowest_empty_state_shares": {"O": 0.54, "Si": 0.1, "Hf": 0.32, "Dy": 0.02, "Cs": 0.02}, "threshold_shift_V": -0.766, "largest_force_left_eV_per_angstrom": 0.075, "dopants": {"Cs": {"effective_coordination_number": 8.87, "oxygen_bond_angstrom": 3.305, "share_of_its_oxygens_on_Si": 0.94, "share_of_its_oxygens_on_Hf": 0.17}, "Dy": {"effective_coordination_number": 5.33, "oxygen_bond_angstrom": 2.259, "share_of_its_oxygens_on_Si": 0.41, "share_of_its_oxygens_on_Hf": 0.74}}, "Si_O_Si_bridges": 42, "oxygens_on_one_Si": 12, "O_O_bonds": 0}, "structure_from_the_learned_potentials": {"cell_angstrom": [10.5, 10.5, 30.0], "elements": "O O O O O O O O O O Si O O Si O Si O Si Si Si O O Si O Si Si O O O O O O O O O Si Si Si Si O O O O Si Si Si Si O O O O O O Si O Si Si Si O Si Si O O O Si O O O O O O O O O Hf O O Hf O O O O Hf Hf O Hf Hf O O O O O O O Hf Hf Hf O O O Hf O O O O Hf O O O O O Hf Hf O O O O Hf O O O Hf Hf O O Hf Hf O O O Hf O Hf O O Hf Hf O Hf O Hf O O O Dy O O Dy O O Dy O Dy O Cs O Dy O Dy O Cs O", "tags": "111111010110011001101100110001111110100000001100101011010100010101000000212212122222111121121111122112211112221212222211212122112222211111212211111111111111111111", "positions_angstrom": [[2.027, 8.054, 14.987], [0.113, 7.695, 13.111], [9.814, 0.143, 11.429], [1.598, 2.586, 11.833], [10.135, 4.207, 10.821], [1.143, 5.617, 14.452], [4.453, 9.65, 7.052], [9.29, 9.786, 14.026], [8.537, 1.467, 6.604], [8.692, 6.659, 10.978], [3.147, 5.609, 11.89], [7.376, 3.233, 5.29], [0.946, 4.693, 7.292], [1.504, 4.863, 15.87], [5.62, 0.156, 10.892], [6.876, 3.673, 9.214], [5.668, 2.308, 6.816], [5.769, 0.518, 12.536], [1.203, 3.629, 10.694], [7.638, 4.477, 6.332], [7.577, 4.557, 10.339], [6.984, 2.105, 9.678], [7.037, 1.801, 6.076], [3.736, 7.984, 9.111], [8.975, 2.132, 15.386], [9.636, 10.06, 9.827], [4.227, 7.091, 6.704], [0.634, 2.072, 6.884], [2.06, 8.692, 7.186], [7.952, 8.331, 12.563], [6.169, 7.904, 10.698], [4.364, 6.161, 10.96], [7.414, 0.691, 12.618], [2.079, 4.996, 10.824], [2.499, 6.952, 12.581], [10.15, 5.696, 7.316], [9.157, 8.17, 13.64], [1.544, 3.213, 7.622], [5.978, 0.838, 9.463], [6.539, 0.26, 5.699], [0.088, 8.867, 9.018], [5.784, 6.479, 8.681], [7.687, 3.846, 7.83], [4.573, 2.698, 7.941], [7.751, 7.994, 11.005], [4.975, 7.159, 9.888], [0.469, 8.68, 7.436], [9.09, 5.178, 6.191], [5.182, 9.875, 13.512], [5.279, 3.87, 8.856], [8.301, 9.165, 10.027], [10.352, 9.984, 6.66], [8.55, 3.632, 15.81], [8.986, 0.503, 12.903], [9.738, 0.863, 8.791], [1.464, 7.091, 13.828], [5.798, 6.813, 7.074], [9.059, 5.268, 10.255], [4.536, 1.378, 8.897], [9.944, 0.983, 7.19], [3.575, 8.362, 7.522], [0.145, 4.98, 16.776], [6.461, 5.6, 6.245], [10.262, 1.718, 16.386], [6.073, 9.755, 6.915], [9.41, 1.826, 13.782], [9.519, 5.755, 8.809], [6.605, 8.215, 6.763], [3.15, 3.108, 7.281], [6.627, 10.364, 8.331], [1.504, 2.949, 9.209], [10.481, 7.232, 6.919], [4.778, 1.428, 22.892], [8.554, 10.23, 18.489], [1.276, 8.149, 24.282], [1.273, 9.403, 22.699], [4.091, 8.033, 16.778], [6.525, 5.565, 23.181], [4.482, 8.888, 19.536], [1.278, 6.678, 22.894], [6.524, 4.19, 24.652], [8.272, 9.405, 22.699], [10.025, 5.566, 23.182], [4.778, 2.898, 24.283], [6.531, 5.936, 21.138], [1.144, 7.348, 20.631], [1.985, 7.807, 17.056], [9.989, 3.11, 20.147], [8.275, 6.68, 22.892], [7.733, 2.437, 18.806], [1.629, 6.74, 18.805], [1.279, 4.152, 22.702], [5.018, 6.452, 18.966], [7.035, 0.472, 21.009], [1.214, 2.207, 20.635], [9.127, 6.494, 16.726], [1.906, 1.375, 16.504], [3.027, 1.75, 24.709], [3.025, 4.191, 24.66], [4.789, 3.495, 18.776], [8.082, 2.274, 20.785], [10.021, 1.751, 24.709], [3.027, 7.001, 24.71], [3.958, 1.404, 16.578], [5.999, 9.947, 16.948], [4.558, 2.558, 20.532], [9.67, 8.057, 20.315], [6.525, 9.441, 24.657], [8.276, 1.433, 22.883], [4.776, 6.68, 22.89], [3.127, 6.423, 21.008], [10.023, 0.315, 23.182], [3.038, 10.357, 19.292], [6.524, 6.999, 24.708], [10.025, 7.001, 24.708], [4.782, 9.404, 22.697], [4.773, 4.153, 22.701], [3.025, 0.315, 23.182], [2.329, 0.699, 14.688], [7.718, 1.183, 15.812], [1.275, 1.428, 22.899], [5.016, 7.321, 20.764], [4.777, 8.149, 24.281], [10.117, 5.793, 21.109], [3.026, 9.442, 24.65], [8.276, 2.899, 24.278], [5.689, 8.187, 17.956], [2.683, 3.555, 20.43], [8.276, 4.157, 22.696], [6.53, 1.748, 24.706], [8.275, 8.15, 24.283], [10.024, 4.193, 24.653], [6.528, 0.313, 23.181], [2.916, 0.944, 21.073], [10.376, 7.946, 16.926], [8.365, 6.447, 20.318], [8.457, 9.695, 20.321], [8.657, 5.56, 18.542], [1.276, 2.901, 24.286], [8.689, 7.231, 14.842], [3.026, 5.563, 23.186], [10.02, 9.442, 24.654], [4.793, 0.979, 19.334], [1.66, 1.553, 18.751], [4.145, 9.904, 15.453], [6.371, 3.048, 21.118], [4.928, 1.866, 12.846], [9.458, 3.412, 18.003], [7.475, 7.621, 17.153], [9.874, 0.622, 21.062], [5.9, 1.729, 17.636], [7.009, 8.136, 19.979], [8.314, 9.692, 16.529], [2.266, 9.867, 17.305], [2.536, 9.941, 11.391], [3.658, 4.586, 12.988], [2.955, 2.586, 13.515], [2.624, 5.703, 16.685], [3.318, 5.12, 18.862], [1.787, 9.104, 20.095], [6.737, 4.38, 13.377], [1.986, 3.33, 15.601]]}, "structure_after_r2SCAN": {"cell_angstrom": [10.5, 10.5, 30.0], "elements": "O O O O O O O O O O Si O O Si O Si O Si Si Si O O Si O Si Si O O O O O O O O O Si Si Si Si O O O O Si Si Si Si O O O O O O Si O Si Si Si O Si Si O O O Si O O O O O O O O O Hf O O Hf O O O O Hf Hf O Hf Hf O O O O O O O Hf Hf Hf O O O Hf O O O O Hf O O O O O Hf Hf O O O O Hf O O O Hf Hf O O Hf Hf O O O Hf O Hf O O Hf Hf O Hf O Hf O O O Dy O O Dy O O Dy O Dy O Cs O Dy O Dy O Cs O", "tags": "111111010110011001101100110001111110100000001100101011010100010101000000212212122222111121121111122112211112221212222211212122112222211111212211111111111111111111", "positions_angstrom": [[2.161, 8.273, 14.679], [0.254, 7.973, 12.791], [9.873, 0.143, 11.327], [1.681, 2.646, 11.792], [10.165, 4.249, 10.827], [1.22, 5.844, 14.113], [4.453, 9.65, 7.052], [9.371, 9.905, 13.898], [8.537, 1.467, 6.604], [8.652, 6.675, 10.966], [3.18, 5.683, 11.778], [7.376, 3.233, 5.29], [0.946, 4.693, 7.292], [1.627, 5.094, 15.52], [5.65, 0.132, 10.855], [6.876, 3.673, 9.214], [5.668, 2.308, 6.816], [5.886, 0.591, 12.445], [1.23, 3.677, 10.676], [7.638, 4.477, 6.332], [7.597, 4.545, 10.332], [6.985, 2.104, 9.653], [7.037, 1.801, 6.076], [3.736, 7.984, 9.111], [9.071, 2.392, 15.048], [9.642, 10.049, 9.782], [4.227, 7.091, 6.704], [0.634, 2.072, 6.884], [2.06, 8.692, 7.186], [8.02, 8.521, 12.42], [6.161, 7.945, 10.676], [4.464, 6.075, 10.873], [7.514, 0.793, 12.452], [2.103, 5.05, 10.735], [2.617, 7.132, 12.298], [10.15, 5.696, 7.316], [9.29, 8.305, 13.401], [1.544, 3.213, 7.622], [5.978, 0.838, 9.463], [6.539, 0.26, 5.699], [0.088, 8.867, 9.018], [5.784, 6.479, 8.681], [7.687, 3.846, 7.83], [4.573, 2.698, 7.941], [7.749, 8.04, 10.923], [4.985, 7.177, 9.873], [0.469, 8.68, 7.436], [9.09, 5.178, 6.191], [5.347, 9.918, 13.384], [5.279, 3.87, 8.856], [8.293, 9.169, 9.903], [10.352, 9.984, 6.66], [8.676, 3.905, 15.421], [9.072, 0.611, 12.747], [9.738, 0.863, 8.791], [1.574, 7.322, 13.53], [5.798, 6.813, 7.074], [9.063, 5.28, 10.262], [4.536, 1.378, 8.897], [9.944, 0.983, 7.19], [3.575, 8.362, 7.522], [0.292, 5.229, 16.443], [6.461, 5.6, 6.245], [10.338, 1.975, 16.061], [6.073, 9.755, 6.915], [9.547, 1.975, 13.495], [9.519, 5.755, 8.809], [6.605, 8.215, 6.763], [3.15, 3.108, 7.281], [6.627, 10.364, 8.331], [1.504, 2.949, 9.209], [10.481, 7.232, 6.919], [4.975, 1.629, 22.421], [8.849, 10.496, 18.086], [1.473, 8.35, 23.811], [1.47, 9.604, 22.228], [4.202, 8.261, 16.476], [6.721, 5.765, 22.71], [4.701, 9.137, 19.177], [1.475, 6.878, 22.423], [6.721, 4.391, 24.181], [8.469, 9.606, 22.228], [10.222, 5.767, 22.711], [4.974, 3.098, 23.812], [6.71, 6.156, 20.682], [1.313, 7.521, 20.22], [2.098, 8.038, 16.75], [10.151, 3.31, 19.728], [8.472, 6.881, 22.421], [7.864, 2.67, 18.354], [1.727, 6.862, 18.405], [1.475, 4.352, 22.231], [5.185, 6.68, 18.54], [7.219, 0.666, 20.548], [1.377, 2.426, 20.232], [9.279, 6.722, 16.385], [1.954, 1.58, 16.196], [3.224, 1.951, 24.238], [3.222, 4.392, 24.189], [4.978, 3.73, 18.333], [8.239, 2.472, 20.32], [10.218, 1.952, 24.238], [3.224, 7.202, 24.239], [4.047, 1.71, 16.086], [6.115, 10.205, 16.613], [4.739, 2.778, 20.071], [9.864, 8.265, 19.93], [6.722, 9.642, 24.186], [8.473, 1.634, 22.412], [4.972, 6.88, 22.419], [3.317, 6.608, 20.552], [10.22, 0.516, 22.712], [3.236, 10.56, 18.884], [6.721, 7.2, 24.238], [10.222, 7.202, 24.237], [4.978, 9.605, 22.226], [4.969, 4.353, 22.23], [3.222, 0.516, 22.711], [2.315, 0.818, 14.398], [7.792, 1.467, 15.454], [1.471, 1.629, 22.428], [5.193, 7.534, 20.34], [4.974, 8.35, 23.81], [10.309, 5.98, 20.647], [3.223, 9.643, 24.18], [8.472, 3.1, 23.807], [5.857, 8.416, 17.575], [2.864, 3.76, 19.975], [8.472, 4.358, 22.225], [6.727, 1.949, 24.235], [8.471, 8.35, 23.812], [10.221, 4.394, 24.182], [6.725, 0.513, 22.71], [3.096, 1.141, 20.624], [10.511, 8.192, 16.532], [8.54, 6.67, 19.922], [8.667, 9.904, 19.883], [8.776, 5.772, 18.156], [1.472, 3.102, 23.815], [8.886, 7.183, 14.448], [3.223, 5.764, 22.715], [10.217, 9.643, 24.183], [4.965, 1.218, 18.859], [1.81, 1.766, 18.347], [4.184, 10.108, 15.189], [6.547, 3.257, 20.672], [5.071, 1.951, 12.727], [9.603, 3.659, 17.621], [7.626, 7.894, 16.705], [10.087, 0.826, 20.612], [6.016, 2.015, 17.156], [7.214, 8.347, 19.504], [8.396, 9.972, 16.172], [2.431, 10.11, 16.928], [2.537, 10.141, 11.299], [3.659, 4.735, 12.946], [3.124, 2.682, 13.4], [2.779, 5.932, 16.288], [3.492, 5.343, 18.444], [1.986, 9.231, 19.554], [6.668, 4.883, 13.362], [2.055, 3.542, 15.308]]}, "notes_on_the_results": {"known_limit": "Where our DFT code holds a lanthanide's 4f shell in the core, it uses pslibrary's PAW files with an added f projector. That projector was set by agreement with VASP, so a repeat in VASP isn't wholly independent. "}, "run_times": ["melt and quench of 2 cells with the learned potential PET-MAD, 64 runs (162 atoms): 1,912 to 5,877 s each on 4 vCPUs (AMD EPYC, Intel Xeon).", "r²SCAN relaxation in our DFT code, 126 runs (162 atoms): 134 to 1,678 s each on 16 vCPUs (AMD EPYC, Intel Xeon).", "HSE06 single point in our DFT code, 4 runs (162 atoms): 499 to 772 s each on 16 vCPUs (AMD EPYC)."]}